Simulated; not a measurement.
{"formula": "Lu2CrH6", "space_group": "Fm-3m", "property": "electric field gradients and quadrupole couplings", "method": {"name": "r²SCAN", "program": "dft", "known_error": "In our tests on 74 crystals, 83 quadrupole couplings of various elements lay typically 10% from the measured ones, and within 25% four times in five, though small ones can be far off."}, "notes": ["The gradients are for atoms at rest. Vzz is the tensor's principal value of largest size. A coupling is the size of eQVzz/h, for the isotope's tabulated quadrupole moment Q (Stone, IAEA, INDC(NDS)-0833, 2021).", "Spin–orbit coupling is left out, which can move the gradients at and beside Lu. In our tests it moved some heavy elements' by next to nothing, and Bi's in Bi₂Se₃ by over half.", "Our tests had no ²H.", "The remaining notes are on the crystal's structure and ground state.", "r²SCAN puts the magnetic metals Cr, Fe and Co too low in energy beside many of their compounds, so this crystal's energy above the hull may be too high."], "structure": {"cell": {"a": 6.793}, "sites": [["Lu", "8c", 0.25, 0.25, 0.25], ["Cr", "4a", 0, 0, 0], ["H", "24e", 0.2501, 0, 0]], "relaxed_in": "r²SCAN", "starting_structure": "a calculated one from the Alexandria database"}, "values": {"sites": {"Lu": {"Vzz_1e21_V_per_m2": 0.0}, "Cr": {"Vzz_1e21_V_per_m2": 0.0}, "H": {"Vzz_1e21_V_per_m2": 0.64, "asymmetry": 0.0, "Vzz_axis": "along ⟨100⟩ (towards a neighbouring Cr)", "isotope": "2H", "quadrupole_coupling_size_MHz": 0.044, "highest_NQR_line_MHz": 0.033}}}, "ground_state": {"method": "r²SCAN", "program": "dft", "energy_above_hull_meV_per_atom": 69, "magnetic_order": "none"}, "notes_on_the_results": {"notes": ["Among the atoms of H, Vzz lies along 3 different directions.", "The remaining notes are on the crystal's structure and ground state.", "At its size, the gap in r²SCAN is typically 20 to 40% too narrow, by our tests, and can be under half the real one."]}, "run_times": {"this_property": ["r²SCAN single point with electric field gradients (9 atoms, 8×8×8 k-mesh): 10 s on 4 vCPUs (Intel Xeon)."]}}